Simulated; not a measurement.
{"formula": "Al2CS", "space_group": "P-4m2", "property": "point defect", "of": {"defect": "Al vacancy"}, "method": {"name": "r²SCAN supercell at one k-point, searched from several starting structures in PBEsol, corrected for its size, and set against HSE06's band edges", "program": "VASP 6.6.1, with our DFT code for the band edges and the permittivity, and pydefect 0.10.1 for the correction"}, "notes": ["Charges from +3 to −3 were calculated, in a supercell of 64 atoms whose images lie 10.3 Å apart. There, at one mean-value k-point, away from Γ, VASP relaxed 37 defect structures with PBEsol, and then, with r²SCAN, the best at each charge that the defect held. A relaxation stops, often at its first step in the second functional, once it is predicted to gain under 4 meV more in the first or 8 meV in the second, and that gain is counted. One that runs out of steps may have up to 50 meV left. The size correction (after Kumagai and Oba) uses a static permittivity of 9.4 to 11.0 by axis.", "Aligned by the mean electrostatic potential, HSE06's valence-band top lies 0.46 eV below r²SCAN's, and its conduction-band bottom 0.08 eV below r²SCAN's, whose gap is 0.80 eV with the supercell's settings. Unless it is said below, a deep level stays put while those edges move, so its depth changes by that edge's shift."], "caution": "Some of these results are doubtful; see the notes after them.", "structure": {"cell": {"a": 3.443, "c": 5.131}, "sites": [["Al", "2g", 0, 0.5, 0.1885], ["C", "1a", 0, 0, 0], ["S", "1c", 0.5, 0.5, 0.5]], "relaxed_in": "r²SCAN", "starting_structure": "a calculated one from the Open Quantum Materials Database"}, "values": {"host_band_gap_eV": 1.19, "stable_charges": [3, 2, 1, -1], "further_charges_may_be_stable": true, "transition_levels": [{"charges": "+3/+2", "above_valence_band_eV": 0.03, "below_conduction_band_eV": 1.16}, {"charges": "+2/+1", "above_valence_band_eV": 0.34, "below_conduction_band_eV": 0.84}, {"charges": "+1/-1", "above_valence_band_eV": 1.12, "below_conduction_band_eV": 0.06}], "formation_energy_with_fermi_level_at_valence_band_top_eV": {"+3": 3.17, "+2": 3.2, "+1": 3.54, "-1": 5.79}, "formation_energy_with_fermi_level_in_mid_gap_eV": 4.14, "growth_for_these_energies": {"favours_the_defect": "most", "chemical_potentials_from_elements_at_0_K_eV": {"Al": -0.39}, "in_equilibrium_with": ["the phases into which the crystal would decompose, in its place", "elemental C", "solid Al₄C₃ from the Materials Project"]}, "opposite_growth": {"chemical_potentials_from_elements_at_0_K_eV": {"Al": 0.0}, "in_equilibrium_with": ["the phases into which the crystal would decompose, in its place", "elemental Al"], "adds_to_formation_energy_eV": 0.38}, "unpaired_electrons": {"+3": 0, "+2": 1, "+1": 0, "-1": 2}, "capture_of_a_carrier": {"charge_before": 2, "captures": "electron", "zero_phonon_line_eV": 0.85, "relaxation_energy_eV": 0.57, "mean_phonon_energy_meV": null, "huang_rhys_factor": null, "classical_barrier_to_nonradiative_capture_eV": null, "emission_peak_if_radiative_eV": null, "emission_width_at_300_K_eV": null}}, "ground_state": {"method": "r²SCAN", "program": "our DFT code", "energy_above_hull_meV_per_atom": 48, "magnetic_order": "none"}, "notes_on_the_results": {"notes": ["The level (+1/−1) takes more than one electron at once, but there the charge 0 lies 0.02 eV higher by a hydrogen-like estimate, so near that a negative U isn't shown.", "At a charge of −1, with two unpaired electrons and 77% of the atoms' spin on two C, its 2 nearest C (at first 1.97 Å away) move about 0.35 Å outwards, and its 2 nearest S (at first 2.35 Å away) move about 0.05 Å inwards. At a charge of +1, one C atom nearby moves 2.6 Å, into the empty site, and then has 1 C at 1.29 Å. At a charge of +2, with one unpaired electron and 41% of the atoms' spin on one S, one S atom nearby moves 2.2 Å, into the empty site, and then has 2 C at 1.80 Å. At a charge of +3, one S atom nearby moves 2.3 Å, into the empty site, and then has 2 C at 1.75 Å.", "These energies put the crystal 25 meV per atom above its competing phases of other formulas, which is within the functional's error, so it is taken as level with them, which narrows the chemical potentials' range or fixes them.", "At a charge of +2 the defect can capture an electron from the conduction-band bottom, which frees 0.85 eV. The atoms then rearrange, by 15.6 amu^½ Å in mass-weighted distance, and give 0.57 eV to phonons, so the emission peaks at 0.27 eV. Of that relaxation, 0.09 eV is the correction for the cell's size, mostly for the ions' polarisation beyond it. The motion and its forces are only those within the cell. An atom moves by 1.5 Å or more, so that distance is too long if a like site lies nearer. By the forces that set off that motion, the phonons' mean energy is 44 meV, and so the Huang–Rhys factor is 13. That makes the band 0.37 eV wide at half its height in the cold, and 0.45 eV at 300 K. The two states' parabolas cross 0.03 eV up, which is the classical barrier to capture without light. Any error in HSE06's gap passes into these energies. One pair of parabolas doesn't describe so long a move, so the phonons' energy, the Huang–Rhys factor and the barrier can't be trusted. By these energies so much of what the capture frees goes to phonons that it would hardly give light, so its peak and width are only for information. In our tests in GaN, this method's emission peaks were 0.15 to 0.9 eV too low.", "At a charge of −1 or above, the vacancy's holes can bond the anions around it in many ways. So further starting structures brought those anions together, or moved one towards the empty site. The most promising new structures, if any, were also relaxed in r²SCAN, and count where it finds them clearly lower. A still lower one isn't ruled out. That near the valence-band top, and at so high a charge, (+3/+2) may not lie in the gap at all, given the error of the correction for the cell's size.", "With the Fermi level at the valence-band top, C on Al's site and a distant vacancy of C together cost 1.4 eV less, so there this vacancy may turn into such a pair.", "With the Fermi level at the valence-band top, the formation energy is 8.14 eV at a charge of −2 and 11.30 eV at −3. By these runs those charges are never stable, and in a larger cell the defect may not keep them.", "The level (+3/+2) lies inside r²SCAN's own valence band, and would leave the gap if it moved with that edge to HSE06's. The level (+2/+1) lies inside r²SCAN's own valence band, and would leave the gap if it moved with that edge to HSE06's. The level (+1/−1) lies so near the conduction-band bottom that the charge −1 may not be stable. Each charge's spin was chosen at a k-point that splits degenerate levels, and in PBEsol unless another came close there, so a higher one may be the true one. Only the nearest neighbours are listed, so longer bonds may be left out.", "The remaining notes are on the crystal's structure and ground state.", "The crystal lies 48 meV per atom above another structure of this formula, one from OQMD in space group I-42d.", "At its size, the gap in r²SCAN is typically 20 to 40% too narrow, by our tests, and can be under half the real one."], "on_the_method": {"known_error": "This sort of defect wasn't checked systematically, but donors' levels deeper than 0.1 eV were 0.4 eV from measured ones on average, and anion vacancies' 0.6 eV; formation energies were 0.5 eV off for Schottky and Frenkel pairs, nearly all in halides, and a like calculation of neutral oxygen vacancies was 0.8 eV off."}}, "run_times": {"this_property": ["Our DFT code, r²SCAN single point (4 atoms, 150 k-points): 5 s on 4 vCPUs (Intel Xeon).", "Our DFT code, HSE06 single point with band energies (4 atoms, 256 k-points, bands at 1 k-point): 13 s on 16 vCPUs (Intel Xeon).", "Our DFT code, r²SCAN single point with band energies (4 atoms, 432 k-points, bands at 4 k-points): 8 s on 4 vCPUs (Intel Xeon).", "Our DFT code, r²SCAN DFPT Γ-point phonons, permittivity and Born charges with their ground state (4 atoms, 256 k-points, further k-points of its own for the field's response): 20 s on 4 vCPUs (AMD EPYC).", "pydefect, finite-size charge corrections, 46 runs: 1 to 3 s each on 4 vCPUs (AMD EPYC), summing to 1.8 min.", "Its runs, timed or not, include those on the perfect crystal, and any on an element, but not those behind its hull of competing phases."]}}